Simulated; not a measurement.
{"formula": "La3Zn2In", "space_group": "Cmmm", "property": "electric field gradients and quadrupole couplings", "method": {"name": "r²SCAN", "program": "dft", "known_error": "In our tests on 74 crystals, 83 quadrupole couplings of various elements lay typically 10% from the measured ones, and within 25% four times in five, though small ones can be far off."}, "notes": ["The gradients are for atoms at rest. Vzz is the tensor's principal value of largest size. A coupling is the size of eQVzz/h, for the isotope's tabulated quadrupole moment Q (Stone, IAEA, INDC(NDS)-0833, 2021). A site's number counts its element's sites in the structure's order.", "Spin–orbit coupling is left out, which can move the gradients at and beside In. In our tests it moved some heavy elements' by next to nothing, and Bi's in Bi₂Se₃ by over half."], "caution": "Some of these results are doubtful; see the notes after them.", "structure": {"cell": {"a": 5.431, "b": 16.292, "c": 3.817}, "sites": [["La", "2a", 0, 0, 0], ["La", "4i", 0, 0.3243, 0], ["Zn", "4j", 0, 0.164, 0.5], ["In", "2c", 0.5, 0, 0.5]], "relaxed_in": "r²SCAN", "starting_structure": "a calculated one from the Alexandria database"}, "values": {"sites": {"La1": {"Vzz_1e21_V_per_m2": -2.19, "asymmetry": 0.85, "isotope": "139La", "quadrupole_coupling_size_MHz": 10.9, "highest_NQR_line_MHz": 2.16}, "La2": {"Vzz_1e21_V_per_m2": 2.59, "asymmetry": 0.45, "isotope": "139La", "quadrupole_coupling_size_MHz": 12.9, "highest_NQR_line_MHz": 2.7}, "Zn": {"Vzz_1e21_V_per_m2": -0.4, "asymmetry": 0.67, "isotope": "67Zn", "quadrupole_coupling_size_MHz": 1.19, "highest_NQR_line_MHz": 0.333}, "In": {"Vzz_1e21_V_per_m2": -3.81, "asymmetry": 0.82, "Vzz_axis": "along a", "isotope": "115In", "quadrupole_coupling_size_MHz": 71.1, "highest_NQR_line_MHz": 11.2}}}, "ground_state": {"method": "r²SCAN", "program": "dft", "energy_above_hull_meV_per_atom": 35, "magnetic_order": "none"}, "notes_on_the_results": {"notes": ["By Löwdin's projections, In's p orbital along the axis of Vzz holds 0.85 electrons, and the two across it 0.76 each on average. These counts move charge from anions to cations, so they compare only between sites with like neighbours, and to about 0.03 electron. In our tests an imbalance of under 0.2 electron followed the gradient poorly.", "At La1, La2 and Zn, a coarser mesh of k-points may change the gradient by up to a quarter, or by 0.04 × 10²¹ V/m² where it is small.", "Where the asymmetry is near 1, Vzz's sign and axis say little.", "The remaining notes are on the crystal's structure and ground state.", "Another structure of this formula, one from Alexandria in space group P4/mmm, lies 15 meV per atom below the crystal."]}, "run_times": {"this_property": ["r²SCAN single point with electric field gradients (6 atoms, 2,250 k-points): 34 s on 16 vCPUs (Intel Xeon).", "r²SCAN single point with electric field gradients (6 atoms, 1,080 k-points): 56 s on 4 vCPUs (Intel Xeon).", "r²SCAN single point (6 atoms, 486 k-points): 41 s on 4 vCPUs (Intel Xeon).", "Together these used 16 vCPU-minutes."]}}